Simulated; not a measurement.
{"formula": "Zr2FeP", "space_group": "P2_1/m", "property": "magnetic ground state among collinear orders", "method": {"name": "r²SCAN", "program": "dft", "known_error": "On metals of V to Ni other than oxides and halides in our tests, it told rightly whether a magnet has a net moment or is an antiferromagnet in 82 of 96, made strong magnets' net moments 14% too large on average, and gave moments to 13 of 22 that have no magnetic order. Its competing phases and elements may have used any of our builds. Put on one zero, their energies agreed within 0.13 meV per atom in nine of ten, but about one magnetic run in fifty ended in another state."}, "notes": ["The moments are spins alone, and a site's is that within a sphere whose radius is about 0.4 of its atom's shortest bond.", "A label such as Zr1 counts that element's sites, in the structure's order.", "r²SCAN puts the magnetic metals Cr, Fe and Co too low in energy beside many of their compounds, so one that has been made can seem unstable, most of all where that element is among its competing phases.", "Plain r²SCAN's moments in the antiferromagnetic metals that we tested were about right where the measured ones are large, but 1 to 2 μB too high where those are about 2 μB or less. Plain r²SCAN also gives moments, small or large, to many metals that have no magnetic order."], "caution": "Some of these results are doubtful; see the notes after them.", "values": {"magnetic_order": "antiferromagnetic", "kind_of_order_is_decided_in_this_method": true, "net_moment_μB_per_formula_unit": 0.0, "site_moments_μB": {"Zr1": [0.12, -0.12], "Fe": [2.12, -2.12]}, "list_of_orders": [{"order": "the ground state's order (spins opposed in none of the Fe–Fe pairs at 3.60 Å, all at 4.33 Å, all at 4.45 Å and all at 4.56 Å)", "energy_meV_per_magnetic_atom": -46}, {"order": "spins opposed in none of the Fe–Fe pairs at 3.60 Å, all at 4.33 Å, none at 4.45 Å and all at 4.56 Å", "energy_meV_per_magnetic_atom": -41}, {"order": "spins opposed in none of the Fe–Fe pairs at 3.60 Å, all at 4.33 Å, all at 4.45 Å and none at 4.56 Å", "energy_meV_per_magnetic_atom": -41}, {"order": "spins opposed in none of the Fe–Fe pairs at 3.60 Å, none at 4.33 Å, all at 4.45 Å and none at 4.56 Å", "energy_meV_per_magnetic_atom": -30}, {"order": "parallel spins", "energy_meV_per_magnetic_atom": 0}, {"order": "spins opposed in all of the Fe–Fe pairs at 3.60 Å, half at 4.33 Å, half at 4.45 Å and half at 4.56 Å", "energy_meV_per_magnetic_atom": 67}]}, "structure": {"cell": {"a": 5.326, "b": 3.599, "c": 7.604, "beta": 109.69}, "sites": [["Zr", "2e", 0.2135, 0.25, 0.4257], ["Zr", "2e", 0.7178, 0.25, 0.931], ["Fe", "2e", 0.1287, 0.25, 0.7836], ["P", "2e", 0.6379, 0.25, 0.2861]], "relaxed_in": "r²SCAN", "starting_structure": "a calculated one from the Alexandria database"}, "ground_state": {"method": "r²SCAN", "program": "dft", "energy_above_hull_meV_per_atom": 124}, "notes_on_the_results": {"notes": ["By their coarse meshes of k-points, the list's energies can be several meV off.", "Spins are parallel out to 3.60 Å, and opposed in all of the Fe–Fe pairs at 4.36 Å and in all at 4.44 Å. The spins form alternating (001) layers, 3.1 to 4.1 Å apart.", "This is the lowest state found from 16 collinear starts. The list's distances and energies, per Fe, are from rougher runs with fewer k-points, on the structure relaxed from parallel spins. With the two compared states relaxed and with the full k-points, this state lies 50 meV per Fe below parallel spins. The list leaves out further states, from −29 up."]}}